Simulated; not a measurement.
{"material": "amorphous Ti₇₅Ge₁₅Pb₁₀ oxide", "family": "optical oxide films and glasses", "design": {"base": "Ti", "second": "Ge", "second_percent": 15, "third": "Pb", "third_percent": 10, "fourth": null, "fourth_percent": 0}, "nominal_atomic_percent": {"Ge": 5.17, "O": 65.52, "Pb": 3.45, "Ti": 25.86}, "method": "One cell of this glass, which learned potentials quenched from the melt and DFT then relaxed. One cell's values scatter about the glass's. Springs kept the hot anions from pairing. So fast a quench leaves more disorder than a real glass has, and the composition may really crystallise or unmix. VASP then calculated the cells in r²SCAN+rVV10 at one k-point, without spin. A cell counts as relaxed if no force is over 0.15 eV/Å. A learned potential proposes how the ions follow a strain or a field, and directions in which it slides are pinned. That can leave one cell's modulus a fifth too high. The moduli are Voigt's averages, an upper bound. Neighbours are counted within 1.32 times the cation's usual distance to its three nearest anions, and their means are over the cations. The mean bond length averages each kind of bond's median. The formation energy is from the elements' crystals and molecules, whose runs had their own cutoff and k-meshes, with no correction. The electrons' responses are plain r²SCAN's. The spectrum is of independent electrons on a finer mesh, with the empty bands raised by HSE06's shift. Tauc's line is fitted where α is 30,000 to 200,000 per cm, and no gap is given where it ends well below the cells' lowest transitions. The index is at 633 nm, from ε∞ in a finite field, with that spectrum's dispersion.", "check_against_measurements": {"summary": "Against measurements on dense films and bulk glasses of oxides and oxynitrides, this method's mean error, and its root-mean-square error in a change, were: density 1% low and 5% (45 cases); Young's modulus 18% low and 21% (29 cases); index 1% high and 3% (34 cases); dielectric constant κ 3% low and 37% (76 cases); Tauc gap 13% low and 23% (31 cases, and 1 with no value). Over amorphous materials of all sorts, they were 1% high and 2% for 50 bond lengths, and 1% high and 13% for 53 coordination numbers. No formation energy or thermal conductivity was compared.", "properties": {"density": {"bar": "met", "least_change_taken_as_resolved": "12%"}, "Young's modulus": {"bar": "missed, with an error in a change of 21% (23% among films), against a bar of 11% and 64% for predicting no change", "least_change_taken_as_resolved": "26%"}, "refractive index": {"bar": "missed, with an error in a change of 4.1% among films, against a bar of 3.5% and 19% for predicting no change", "least_change_taken_as_resolved": "7%"}, "dielectric constant κ": {"bar": "missed, with an error in a change of 37% (45% among films), against a bar of 15% and 90% for predicting no change", "least_change_taken_as_resolved": "57%"}, "Tauc gap": {"bar": "missed, with an error in a change of 23%, against a bar of 9% and 39% for predicting no change", "least_change_taken_as_resolved": "26%"}, "mean bond length": {"bar": "missed, with an error in a change of 2.7% among films, against a bar of 2% and 22% for predicting no change", "least_change_taken_as_resolved": "4%"}, "mean coordination number": {"bar": "missed, with an error in a change of 13% (15% among films), against a bar of 10% and 69% for predicting no change", "least_change_taken_as_resolved": "17%"}}}, "atoms_in_the_cell": {"Ge": 5, "O": 66, "Pb": 4, "Ti": 26}, "density_g_per_cm3": 4.707, "youngs_modulus_gpa": 97.925, "mean_coordination": 5.457, "mean_bond_length_angstrom": 1.995, "formation_energy_ev_per_atom": -2.905, "static_dielectric_constant": 25.17, "refractive_index": 2.331, "tauc_gap_ev": 3.853, "bulk_modulus_gpa": 90.086, "shear_modulus_gpa": 37.126, "electronic_dielectric_constant": 5.113, "hse06_gap_between_levels_at_gamma_ev": 3.455, "failures": [], "structure_from_the_learned_potential": {"cubic_cell_side_angstrom": 10.759, "positions_angstrom": {"Ge": [[9.601, 8.088, 0.749], [9.047, 2.681, 3.755], [8.947, 5.337, 0.289], [1.38, 4.31, 7.697], [1.576, 7.316, 2.283]], "O": [[9.066, 6.617, 1.551], [10.156, 0.397, 3.41], [4.435, 3.998, 9.502], [7.006, 9.82, 4.875], [4.25, 7.865, 4.981], [5.52, 9.491, 2.288], [6.305, 10.449, 9.394], [2.108, 6.103, 5.387], [6.379, 7.794, 8.737], [8.701, 7.282, 7.266], [10.457, 8.922, 5.768], [7.881, 3.994, 4.035], [5.046, 6.435, 0.268], [0.787, 8.072, 7.928], [7.166, 6.013, 4.96], [10.607, 3.419, 3.664], [3.443, 10.403, 3.596], [8.089, 5.71, 9.517], [6.492, 4.551, 7.727], [0.489, 2.983, 8.483], [2.17, 9.992, 6.152], [2.928, 1.928, 10.684], [10.246, 6.057, 5.126], [6.711, 2.765, 9.701], [8.677, 3.921, 6.858], [8.056, 0.771, 0.05], [5.261, 5.098, 3.172], [2.007, 5.022, 9.308], [0.324, 5.755, 7.755], [5.295, 0.788, 0.765], [5.495, 3.214, 1.183], [8.525, 2.157, 2.154], [8.846, 2.043, 8.395], [5.985, 1.2, 3.65], [4.809, 0.064, 5.966], [4.414, 1.468, 8.537], [2.777, 7.269, 9.969], [3.012, 3.792, 7.142], [0.861, 7.674, 0.731], [0.716, 3.635, 6.06], [3.363, 7.22, 2.43], [4.286, 6.251, 8.339], [4.863, 5.289, 5.875], [1.298, 10.563, 8.865], [8.787, 9.685, 8.504], [3.554, 2.087, 2.672], [6.922, 0.602, 7.22], [7.856, 8.602, 0.132], [3.048, 4.624, 1.085], [2.965, 4.262, 3.945], [7.604, 4.655, 1.467], [10.668, 5.438, 10.517], [9.927, 7.71, 9.801], [4.163, 9.234, 8.109], [10.679, 0.802, 6.688], [6.111, 2.783, 5.743], [8.528, 1.688, 5.128], [8.895, 3.562, 10.522], [6.533, 7.32, 2.652], [0.077, 1.083, 0.588], [1.19, 8.581, 3.418], [10.166, 9.51, 1.529], [7.747, 10.349, 2.086], [8.929, 8.398, 3.576], [4.916, 8.896, 0.11], [0.97, 5.777, 2.788]], "Pb": [[6.42, 7.773, 6.214], [1.894, 10.51, 0.177], [0.86, 3.278, 0.188], [2.649, 2.352, 5.246]], "Ti": [[7.124, 4.286, 5.873], [7.979, 0.442, 8.88], [3.591, 5.467, 10.296], [9.507, 0.507, 1.599], [0.918, 6.759, 9.517], [6.577, 10.113, 0.533], [6.765, 1.038, 5.371], [0.719, 4.992, 4.417], [4.957, 7.694, 1.605], [4.046, 3.81, 2.369], [3.711, 6.009, 4.672], [7.252, 9.081, 3.276], [10.127, 2.399, 7.069], [4.57, 7.958, 9.278], [0.779, 9.918, 7.347], [4.702, 0.61, 2.622], [7.315, 2.848, 0.737], [10.389, 9.389, 3.942], [4.57, 2.221, 10.263], [4.611, 4.674, 7.665], [3.609, 9.61, 5.181], [7.01, 5.53, 3.124], [8.178, 7.871, 8.971], [5.168, 0.06, 7.85], [7.953, 3.842, 8.745], [10.39, 7.181, 6.594]]}}, "structure_relaxed_by_dft": {"cubic_cell_side_angstrom": 10.721, "positions_angstrom": {"Ge": [[9.602, 8.114, 0.726], [9.197, 2.342, 3.704], [8.94, 5.364, 0.26], [1.456, 4.276, 7.709], [1.526, 7.308, 2.303]], "O": [[9.043, 6.644, 1.53], [9.882, 0.574, 3.443], [4.451, 3.955, 9.444], [6.943, 9.857, 4.898], [4.127, 7.984, 4.985], [5.447, 9.426, 2.31], [6.276, 10.376, 9.328], [1.837, 6.288, 5.445], [6.42, 7.804, 8.592], [8.785, 7.214, 7.182], [10.437, 8.856, 5.707], [8.1, 3.899, 3.858], [5.056, 6.34, 0.419], [0.854, 8.021, 7.846], [7.171, 5.663, 5.052], [10.711, 3.25, 3.646], [3.366, 10.427, 3.546], [8.08, 5.739, 9.439], [6.547, 4.398, 7.551], [0.624, 2.913, 8.526], [2.107, 10.073, 6.141], [2.887, 1.96, 0.005], [10.09, 5.883, 5.079], [6.695, 2.763, 9.684], [8.855, 3.921, 6.972], [8.018, 0.707, 10.711], [5.358, 4.954, 3.174], [2.065, 5.035, 9.285], [0.364, 5.71, 7.753], [5.22, 0.719, 0.729], [5.45, 3.167, 1.195], [8.489, 2.144, 2.057], [8.854, 2.005, 8.424], [5.983, 1.18, 3.549], [4.748, 0.223, 5.936], [4.314, 1.404, 8.57], [2.831, 7.276, 9.904], [3.084, 3.759, 7.117], [0.894, 7.726, 0.729], [0.761, 3.623, 6.079], [3.311, 7.137, 2.559], [4.447, 6.182, 8.42], [4.624, 5.571, 5.924], [1.203, 10.516, 8.846], [8.818, 9.65, 8.342], [3.538, 2.166, 2.779], [6.85, 0.671, 7.202], [7.867, 8.588, 0.066], [3.037, 4.633, 1.098], [2.869, 4.423, 3.975], [7.536, 4.699, 1.395], [10.667, 5.471, 10.466], [9.955, 7.759, 9.733], [4.156, 9.172, 8.004], [10.595, 0.789, 6.586], [5.945, 2.816, 5.632], [8.342, 1.933, 5.262], [8.889, 3.588, 10.467], [6.479, 7.259, 2.82], [0.064, 1.081, 0.546], [1.117, 8.593, 3.426], [10.105, 9.526, 1.614], [7.663, 10.262, 2.055], [8.86, 8.4, 3.632], [4.998, 8.753, 0.126], [0.866, 5.771, 2.77]], "Pb": [[6.355, 7.484, 6.164], [1.874, 10.493, 0.187], [0.87, 3.325, 0.313], [2.643, 2.337, 5.222]], "Ti": [[7.447, 3.907, 5.695], [7.954, 0.397, 8.761], [3.666, 5.422, 10.246], [9.335, 0.516, 1.389], [0.97, 6.776, 9.434], [6.528, 9.985, 0.512], [6.553, 1.055, 5.34], [0.664, 4.882, 4.358], [4.945, 7.603, 1.716], [4.017, 3.881, 2.422], [3.434, 6.196, 4.722], [7.159, 9.068, 3.326], [10.184, 2.388, 7.155], [4.583, 7.927, 9.207], [0.696, 9.883, 7.316], [4.635, 0.651, 2.56], [7.26, 2.909, 0.743], [10.281, 9.426, 3.947], [4.532, 2.213, 10.253], [4.705, 4.639, 7.555], [3.542, 9.704, 5.171], [7.078, 5.416, 3.165], [8.219, 7.79, 8.84], [5.135, 0.059, 7.846], [7.958, 3.829, 8.706], [10.476, 7.054, 6.467]]}}, "run_times": ["melt and quench on the learned potential PET-MAD-S 1.6 (with VASP's single points, to correct its pressure), 6 runs (99 to 102 atoms): 4,293 to 11,618 s each on 4 vCPUs (AMD EPYC, Intel Xeon).", "r²SCAN+rVV10 relaxation in VASP, 6 runs (99 to 102 atoms): 1,736 to 3,797 s each on 16 vCPUs (AMD EPYC, Intel Xeon).", "r²SCAN response to a field in VASP, 4 runs (99 to 102 atoms): 1,039 to 3,180 s each on 16 vCPUs (AMD EPYC, Intel Xeon).", "r²SCAN+rVV10 force constants in VASP, 4 runs (99 to 102 atoms): 1,199 to 2,330 s each on 16 vCPUs (AMD EPYC, Intel Xeon).", "r²SCAN+rVV10 elastic constants in VASP, 6 runs (99 to 102 atoms): 2,092 to 5,696 s each on 16 vCPUs (AMD EPYC, Intel Xeon).", "HSE06 levels in VASP, 4 runs (99 to 102 atoms): 241 to 342 s each on 16 vCPUs (AMD EPYC, Intel Xeon).", "r²SCAN optical spectrum in VASP, 4 runs (99 to 102 atoms): 700 to 1,074 s each on 16 vCPUs (Intel Xeon).", "r²SCAN response to a field in VASP (again, by damped steps, as the Born charges had missed their sum rule) (101 atoms): 3,741 s on 16 vCPUs (AMD EPYC)."]}